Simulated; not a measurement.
{"title": "Selective deposition: MoO₂Cl₂ [dichlorodioxomolybdenum] on a layer of the inhibitor BuPO₃H₂ [butylphosphonic acid] on bare Pt(111)", "layer": {"each_molecule_binds_by": "BuPO₃H₂ → PC₄H₁₀O₃* + ½ H₂", "molecules_in_the_full_cell": 8, "molecules_per_nm2": 4.8, "note": "The layer is taken as given here, whether or not it would form and last at a process's temperature."}, "notation": "A star marks what is bound to the surface, and an inhibitor's group is written as its formula in square brackets.", "series": [{"series": "Selective deposition: MoO₂Cl₂ [dichlorodioxomolybdenum] on a layer of BuPO₃H₂ [butylphosphonic acid] on each surface", "what_changes": "the surface"}, {"series": "Selective deposition: each precursor on a layer of BuPO₃H₂ [butylphosphonic acid] on bare Pt(111)", "what_changes": "the precursor"}, {"series": "Selective deposition: MoO₂Cl₂ [dichlorodioxomolybdenum] on a layer of each inhibitor on bare Pt(111)", "what_changes": "the inhibitor"}], "method": {"slab": "The slab was cut from the bulk crystal, with 4 atomic layers. The lowest 2 are held at the bulk's places. Its pattern was then repeated in a wider cell. Learned potentials proposed the layer's packing. For this record DFT relaxed all but the 50 held atoms of the slab's 244 (Pt₁₀₀P₈C₃₂H₈₀O₂₄), in a periodic cell of 13.88 by 13.88 Å at 120° (1.67 nm²) that is 32.5 Å high. Those atoms and that height are the full layer's.", "dft": "Plane-wave PAW DFT, with a cutoff of 570 eV (around which the plane waves fade out), a 2×2 mesh of k-points shifted from Γ by 0.5 and 0.5 of a step, Gaussian smearing of 0.2 eV and a dipole correction. Each gas is one molecule in a box, at the same cutoff. Structures were converged on r²SCAN+rVV10's own forces, to 0.05 eV/Å, or at worst 0.1, unless a doubt says otherwise, by our optimiser, in which a learned potential only chooses the next point. Each energy is then a single point with a search for lower electronic states, magnetic ones included. The values in optB88-vdW and rev-vdW-DF2 are such single points on r²SCAN+rVV10's structures, and not those methods' own minima or saddles.", "search": "The structures were proposed by the potential PET-MAD (PET-MAD-S 1.6, learned from r²SCAN without spin), with D3(BJ) added. For binding, the whole precursor was dropped on the layer from up to 22 starts, and the lowest were briefly annealed with the layer. A reaction's own start counts as bound too, unless the potential's way in to it has a hump that would hinder it. A lower start behind such a hump is noted, or listed as a reaction if it binds by over 1.8 eV. Each search's energies count from the lowest, in DFT, of a few forms of the layer alone, among them any lower one that it had itself made. These reactions were searched, unless a note says otherwise: the sort that is fastest on the clean face and up to two others, at the roomiest places that the layer leaves, and the likeliest of a few sorts of attack on the inhibitor. For each, the precursor was lowered into the layer from up to 22 starts, held with its bonds half made, and annealed. The lowest structures were climbed to saddles, or scanned along those bonds. Where the top was low, the precursor was also drawn back out by stages, to look for a higher point on its way in. DFT then converged the best path's top and its products, but didn't follow the path between them. A saddle has a negative curvature in DFT along the reacting bonds, and may have soft unstable motions besides. Where none was reached, the top is a structure that springs held, without the springs' energy, which can lie above or below the true saddle. Where the way in has a top too, the values are for the one whose free energy at 500 K is estimated to be higher, and each rate takes whichever is higher by its own method and temperature. A second learned potential also annealed some of the best structures, and its structure is used where DFT found that clearly lower. A lower pose or path, or another reaction altogether, may exist.", "states": "All of these are r²SCAN+rVV10's, unless a key names another method. An atom's number is its place in the cell, and a bonded neighbour is any atom within about 1.3 times the sum of the covalent radii, which at a saddle can be a mere contact. Energies count from the surface before the step, with any arriving gas far away. The dipole is the whole cell's, and is positive where its positive end is on top. The room above a site is the mean distance to the inhibitors' nearest heavy atom from points 1.5, 3 and 4.5 Å above it, each counted up to 6 Å. Positions are those of the precursor and the atoms that hold it, with the vacuum along +z.", "rates": "Rates are by transition-state theory, from each named method's energies on r²SCAN+rVV10's structures, with a value for each temperature. The spread is the range of the methods' logarithms. rev-vdW-DF2 and optB88-vdW are close kin, so their agreement shows little. Gases are ideal, with their translation, rigid rotation, symmetry number and spin. Vibrations from the clean face are r²SCAN+rVV10's harmonic ones for the same sort of state without the inhibitor, so they leave out any entropy that crowding takes. Estimated vibrations come from a rule of ours, which turns a gas's rigid motions into soft vibrations and is fitted to calculated ones, so their prefactors are only typical ones. On 919 calculated states, most of them outside that fit, it misses the free energy's thermal part by 12% on average (about 13-fold in a rate at 280 °C), and by far more with bulky ligands, so it's shifted to match a like calculated state where there is one. Every site is taken to cover 0.2 nm², to match the calculated one, to ignore its neighbours and to trap each molecule that strikes it while it's empty. Desorption follows from that by detailed balance. “At once” marks a constant over kT/h, about 10¹³ s⁻¹, where this theory fails and no spread is given. A reaction's rate is how fast an unreacted site is converted for good, if that were its only reaction. A product can fall back until its by-product leaves, or until a further step uses it up, which is assumed to take a second. Only the time that a site spends unreacted is counted, so a rate can exceed that step's. The rate includes the wait for a molecule, so it can't exceed the collisions, and methods that all reach that limit may still differ on the barrier. Tunnelling, other conformers and a weakly bound molecule's free gliding are left out, so the spread isn't the whole error. These are single steps on an ideal face, and not rates of growth."}, "known_errors": ["This method's transition states missed our check against measurements: r²SCAN+rVV10 put 18 of 19, mostly of small molecules on silicon and metals, lower against the gas than experiments do, and was off by 0.38 eV on average (76% of their mean size, or 3.7 decades in a rate at 250 °C), and rev-vdW-DF2 by 0.30 eV (59%). A second check judged r²SCAN+rVV10's mean errors by pass marks that we fixed beforehand. Its measurements are mostly of small molecules, and its desorptions mostly of weakly bound ones, near 200 K. The 55 free-energy barriers to desorption from metals were 22% off, mostly too high, which passes, but is no better than guessing one value for all (rev-vdW-DF2 was 30% off, mostly too low, and misses). Without Au and Ag r²SCAN+rVV10's error is 32%, which would miss. The 31 on bare oxides and graphite were 18% off, which passes (rev-vdW-DF2 was 29% off, and misses). The 20 prefactors of desorption were 1.5 decades off, mostly too high, which only just passes, but is no better than guessing one value for all. The 16 free-energy barriers to a first reaction on metals were 26% off, mostly too low, which misses (rev-vdW-DF2 was 26% off, mostly too low, and misses). The 14 free-energy barriers to a layer's decomposition on metals were 51% off, mostly too high, which misses, and is no better than guessing one value for all (rev-vdW-DF2 was 50% off, and misses). The worst was four times too high, in a perfect layer that left its fragments no free site, and 3 more layers gave no value. The 10 chances that a precursor reacts at a collision were 4.2 decades off, too high in 8, which misses, and is no better than guessing one value for all (rev-vdW-DF2 was 4.0 decades off, too high in 8, and misses). About half of those references are our estimates from the dose that saturates a face, whereas the calculation is for its best site. The 12 chances that H₂ or CH₄ reacts at a collision with a metal were 1.6 decades off, too high in 12, which passes (rev-vdW-DF2 was 1.0 decades off, too high in 10, and passes). The 43 full layers' densities were 27% off, which misses. On metals the outcome was right for 42 of 43 molecules that react on heating, and 18 of 27 that leave whole, which misses. Another 5 of its slowest cases hadn't ended. No rate was checked for a precursor of Mo, Ru or Hf, on a native oxide, or for any precursor on a layer.", "The layer is one packing in a small periodic cell, on an ideal slab, and a missing molecule repeats in every cell. A real layer has a range of gaps, and boundaries and dirt, and can spread aside to make room. A co-reactant can also change it, as by hydrolysing a silane's remaining ligands. So these numbers don't say whether a real film grows. No barrier in a layer has been checked against a measurement.", "Forty cases on layers were searched again, from another seed and with twice the effort. In r²SCAN+rVV10, 76 bound states moved by 0.06 eV on average (5% of the binding), and three were lower by 0.2 to 0.9 eV. 126 reactions' tops moved by 0.15 eV (13% of their mean distance from the gas's level): 12 were lower by 0.2 to 1.3 eV, and 14 higher by 0.2 to 1.0. So the fastest rate at 250 °C moved over a hundredfold on 17 of 75 faces. Both searches share their potentials and their rules for sites, and can miss the same path.", "Outside the rates, energies are electronic ones, extrapolated to no smearing, with no zero-point, thermal or entropy terms and no spin–orbit coupling. They hold for this slab and coverage, and the slab's size wasn't varied for this case.", "These are calculated steps on ideal slabs, and no forecast of whether or where a film grows, even where the methods agree. A rule that we built on such steps called 22 of 50 published cases of selective deposition rightly (44%), where always saying “no selectivity” gets 25."], "on_the_full_layer": {"the_layer_alone": {"room_above_the_roomiest_site_Å": 2.5, "work_function_eV": 6.48, "dipole_e_Å": -0.6}, "binding": {"value": {"quantity": "adsorption energy of the whole precursor, which is negative where it binds", "eV": {"r²SCAN+rVV10": -0.78, "optB88-vdW": -0.73, "rev-vdW-DF2": -0.56}, "agreement": "The slab's 3 methods with dispersion agree on the sign, and span 0.22 eV, or 28% of r²SCAN+rVV10's value."}, "held_by": "bonding of its Mo to an inhibitor's O and hydrogen bonding of its O to an inhibitor's H", "shortest_distances_Å": {"its O to an inhibitor's H": 1.61, "its Mo to an inhibitor's O": 2.15}, "height_of_its_Mo_above_the_undisturbed_layer's_highest_heavy_atom_Å": 1.2, "bader_charge_of_the_bound_molecule_e": -0.07}, "reactions": [{"sort": "scission of its Mo–Cl bond", "equation": "MoO₂Cl₂ → MoO₂Cl* + Cl*"}, {"sort": "an attack at the inhibitor's own O–H, with the precursor bonding to that group's free O", "equation": "[C₄H₉O₃P]H* + MoO₂Cl₂ → [C₄H₉O₃P]MoO₂Cl* + HCl", "outcome": "DFT converged a saddle, which in the learned potential leads from the whole precursor to the products. On the way in between the inhibitors, the potential found no hump that lay above both its own top of the reaction and a level 1.1 eV under the gas.", "doubts": ["Some of these results are doubtful; see the notes after them."], "values": [{"quantity": "energy of the saddle, from the layer and the gas apart", "eV": {"r²SCAN+rVV10": 0.16, "optB88-vdW": 0.14, "rev-vdW-DF2": 0.34}, "agreement": "The slab's 3 methods with dispersion agree on the sign, and span 0.20 eV, or 125% of r²SCAN+rVV10's value."}, {"quantity": "barrier, from the bound precursor to the saddle", "eV": {"r²SCAN+rVV10": 0.94, "optB88-vdW": 0.88, "rev-vdW-DF2": 0.9}, "agreement": "The slab's 3 methods with dispersion span 0.06 eV, or 6% of r²SCAN+rVV10's value."}, {"quantity": "reaction energy with all the products on the surface, from the layer and the gas apart", "eV": {"r²SCAN+rVV10": 0.07, "optB88-vdW": 0.09, "rev-vdW-DF2": 0.28}, "agreement": "The slab's 3 methods with dispersion agree on the sign, and span 0.21 eV, about a value near zero."}, {"quantity": "reaction energy with its last product in the gas, from the layer and the gas apart", "eV": {"r²SCAN+rVV10": 0.38, "optB88-vdW": 0.39, "rev-vdW-DF2": 0.55}, "agreement": "The slab's 3 methods with dispersion agree on the sign, and span 0.17 eV, or 45% of r²SCAN+rVV10's value."}], "states": [{"state": "the reaction's top", "energy_eV": 0.16, "lengths_Å": {"H117–Cl248": 1.31, "Mo245–O106": 1.92, "O107–H117": 2.0, "Mo245–Cl248": 2.95}, "height_of_its_Mo_above_the_undisturbed_layer's_highest_heavy_atom_Å": 1.4, "bonded_neighbours_Å": {"O106": "P105 1.58, Mo245 1.92", "O107": "P105 1.48", "H117": "Cl248 1.31", "Mo245": "O247 1.67, O246 1.70, O106 1.92, Cl249 2.25, Cl248 2.95", "Cl248": "H117 1.31, Mo245 2.95"}, "bader_charges_e": {"O106": -1.4, "O107": -1.52, "H117": 0.4, "Mo245": 2.6, "Cl248": -0.37}, "work_function_eV": 6.34, "dipole_e_Å": -0.47}, {"state": "the products on the surface", "energy_eV": 0.07, "lengths_Å": {"H117–Cl248": 1.36, "Mo245–O106": 1.92, "O107–H117": 2.84, "Mo245–Cl248": 2.94}, "height_of_its_Mo_above_the_undisturbed_layer's_highest_heavy_atom_Å": 1.2, "bonded_neighbours_Å": {"O106": "P105 1.58, Mo245 1.92", "O107": "P105 1.47", "H117": "Cl248 1.36", "Mo245": "O247 1.67, O246 1.70, O106 1.92, Cl249 2.25, Cl248 2.94", "Cl248": "H117 1.36, Mo245 2.94"}, "bader_charges_e": {"O106": -1.4, "O107": -1.52, "H117": 0.47, "Mo245": 2.61, "Cl248": -0.47}, "work_function_eV": 6.44, "dipole_e_Å": -0.56}, {"state": "the surface without what leaves", "energy_eV": 0.38, "lengths_Å": {"Mo245–O106": 1.98}, "height_of_its_Mo_above_the_undisturbed_layer's_highest_heavy_atom_Å": 0.6, "bonded_neighbours_Å": {"O106": "P105 1.56, Mo245 1.98", "O107": "P105 1.48", "Mo245": "O247 1.67, O246 1.70, O106 1.98, O232 2.35, Cl249 2.30"}, "bader_charges_e": {"O106": -1.43, "O107": -1.53, "Mo245": 2.64}, "work_function_eV": 6.54, "dipole_e_Å": -0.65}], "positions_Å": {"the reaction's top": "P105 8.86 7.83 19.54; O106 8.75 9.10 20.47; O107 7.58 7.16 19.24; H117 6.89 6.86 21.10; Mo245 8.63 9.62 22.32; O246 9.49 11.08 22.21; O247 9.57 8.67 23.31; Cl248 7.18 7.05 22.37; Cl249 6.76 10.25 23.40"}, "notes_on_the_results": {"doubts": ["Its product's acid group has another O that could also bond to the Mo. That chelate wasn't searched for, and may be lower."]}}], "rates": {"celsius": [250, 400, 550], "gas_pressure_Pa": 10, "log10_collisions_with_a_site_per_second": [4.2, 4.2, 4.1], "the_whole_molecule": {"vibrations": "estimated", "entropy_of_adsorption_J_per_mol_K_at_400_C_and_1_bar": -181, "desorption": {"log10_prefactor_per_second_at_400_C": 17.4, "arrhenius_activation_energy_eV_at_400_C": {"r²SCAN+rVV10": 0.71, "optB88-vdW": 0.66}, "log10_rate_constant_per_second": {"r²SCAN+rVV10": [10.5, 12.1, 13.0], "rev-vdW-DF2": [12.7, "at once", "at once"], "optB88-vdW": [11.0, 12.5, "at once"], "spread": [2.2, null, null]}}, "log10_share_of_sites_taken_if_it_did_not_react": {"r²SCAN+rVV10": [-6.3, -7.9, -8.9], "rev-vdW-DF2": [-8.5, -9.6, -10.3], "optB88-vdW": [-6.8, -8.3, -9.2], "spread": [2.2, 1.7, 1.4]}}, "reactions": [{"equation": "MoO₂Cl₂ → MoO₂Cl* + Cl*"}, {"equation": "[C₄H₉O₃P]H* + MoO₂Cl₂ → [C₄H₉O₃P]MoO₂Cl* + HCl, where the inhibitor's group is in square brackets", "vibrations": "estimated", "over_its_transition_state_from_the_bound_molecule": {"log10_prefactor_per_second_at_400_C": 13.2, "arrhenius_activation_energy_eV_at_400_C": {"r²SCAN+rVV10": 0.95, "rev-vdW-DF2": 0.91, "optB88-vdW": 0.88}, "log10_rate_constant_per_second": {"r²SCAN+rVV10": [4.1, 6.1, 7.4], "rev-vdW-DF2": [4.5, 6.4, 7.7], "optB88-vdW": [4.8, 6.6, 7.8], "spread": [0.7, 0.5, 0.4]}}, "log10_reverse_rate_constant_per_second": {"r²SCAN+rVV10": [11.9, 12.2, 12.4], "rev-vdW-DF2": [12.1, 12.4, 12.5], "optB88-vdW": [12.2, 12.4, 12.6], "spread": [0.3, 0.2, 0.2]}, "desorption_of_its_by_product": {"log10_rate_constant_per_second": {"r²SCAN+rVV10": [13.0, "at once", "at once"], "rev-vdW-DF2": ["at once", "at once", "at once"], "optB88-vdW": ["at once", "at once", "at once"]}}, "log10_chance_that_a_colliding_molecule_reacts_before_it_leaves": {"r²SCAN+rVV10": [-6.4, -6.0, -5.6], "rev-vdW-DF2": [-8.2, -7.4, -6.7], "optB88-vdW": [-6.3, -5.9, -5.5], "spread": [1.9, 1.5, 1.2]}, "log10_rate_per_site_per_second_if_it_were_the_only_reaction": {"r²SCAN+rVV10": [-2.2, -1.8, -1.5], "rev-vdW-DF2": [-4.0, -3.2, -2.6], "optB88-vdW": [-2.1, -1.7, -1.4], "spread": [1.9, 1.5, 1.2]}}]}}, "on_the_layer_with_one_molecule_missing": {"the_layer_alone": {"room_above_the_roomiest_site_Å": 3.0, "work_function_eV": 6.47, "dipole_e_Å": -0.6}, "binding": {"doubts": ["Some of these results are doubtful; see the notes after them."], "value": {"quantity": "adsorption energy of the whole precursor, which is negative where it binds", "eV": {"r²SCAN+rVV10": -1.79, "optB88-vdW": -1.83, "rev-vdW-DF2": -1.45}, "agreement": "The slab's 3 methods with dispersion agree on the sign, and span 0.38 eV, or 21% of r²SCAN+rVV10's value."}, "held_by": "bonding of its Mo to an inhibitor's O and hydrogen bonding of its Cl to an inhibitor's H", "shortest_distances_Å": {"its Cl to an inhibitor's H": 2.05, "its Mo to an inhibitor's O": 2.1}, "height_of_its_Mo_above_the_undisturbed_layer's_highest_heavy_atom_Å": -1.7, "bader_charge_of_the_bound_molecule_e": -0.16, "changes_among_the_surface's_own_bonds": "H135–O196, O142–H172, H153–O214 and O160–H207 formed, and O125–H135, O143–H153, O162–H172 and O197–H207 parted", "notes_on_the_results": {"doubts": ["A proton of the surface has already moved in the bound state, from which no path was searched, so a barrier from it is an upper limit, and a rate that waits on it a lower one.", "The search met a form of the layer that lies 0.32 eV below the one that it was given, and its energies count from that."]}}, "reactions": [{"sort": "scission of its Mo–Cl bond", "equation": "MoO₂Cl₂ → MoO₂Cl* + Cl*", "outcome": "DFT converged a saddle. On the way in between the inhibitors, the potential found no hump that lay above both its own top of the reaction and a level 1.1 eV under the gas.", "doubts": ["Some of these results are doubtful; see the notes after them."], "values": [{"quantity": "energy of the saddle, from the layer and the gas apart", "eV": {"r²SCAN+rVV10": -1.06, "optB88-vdW": -1.0, "rev-vdW-DF2": -0.7}, "agreement": "The slab's 3 methods with dispersion agree on the sign, and span 0.36 eV, or 34% of r²SCAN+rVV10's value."}, {"quantity": "barrier, from the bound precursor to the saddle", "eV": {"r²SCAN+rVV10": 0.73, "optB88-vdW": 0.84, "rev-vdW-DF2": 0.75}, "agreement": "The slab's 3 methods with dispersion span 0.11 eV, or 15% of r²SCAN+rVV10's value."}, {"quantity": "that top less the same reaction's on the clean face, each from its own reactants apart, in its own cell and at its own best site, which needn't be the same one", "eV": {"r²SCAN+rVV10": 0.54, "optB88-vdW": 0.11, "rev-vdW-DF2": 0.39}, "agreement": "The slab's 3 methods with dispersion agree on the sign, and span 0.43 eV, or 80% of r²SCAN+rVV10's value."}, {"quantity": "reaction energy with all the products on the surface, from the layer and the gas apart", "eV": {"r²SCAN+rVV10": -1.56, "optB88-vdW": -1.27, "rev-vdW-DF2": -1.05}, "agreement": "The slab's 3 methods with dispersion agree on the sign, and span 0.51 eV, or 33% of r²SCAN+rVV10's value."}], "states": [{"state": "the reaction's top", "energy_eV": -1.06, "lengths_Å": {"Mo227–Cl230": 3.1, "Cl230–Pt76": 2.53}, "height_of_its_Mo_above_the_undisturbed_layer's_highest_heavy_atom_Å": -2.3, "other_changes_among_the_surface's_own_bonds": "H135–O196 and O160–H207 formed, and O125–H135 and O197–H207 parted", "bonded_neighbours_Å": {"Pt76": "Cl230 2.53, 9 Pt at 2.76 to 2.91", "Mo227": "O228 1.68, O229 1.70, O124 1.93, Cl231 2.25", "Cl230": "Pt76 2.53"}, "bader_charges_e": {"Pt76": 0.09, "Mo227": 2.56, "Cl230": -0.55}, "work_function_eV": 5.02, "dipole_e_Å": 0.75}, {"state": "the products on the surface", "energy_eV": -1.56, "lengths_Å": {"Mo227–Cl230": 4.67, "Cl230–Pt76": 2.53}, "height_of_its_Mo_above_the_undisturbed_layer's_highest_heavy_atom_Å": -1.2, "other_changes_among_the_surface's_own_bonds": "H135–O196, O142–H172, H153–O214 and O160–H207 formed, and O125–H135, O162–H172 and O197–H207 parted", "bonded_neighbours_Å": {"Pt76": "Cl230 2.53, 9 Pt at 2.71 to 2.90", "Mo227": "O229 1.68, O228 1.70, O124 1.96, O162 2.23, Cl231 2.34", "Cl230": "Pt77 2.44, Pt76 2.53"}, "bader_charges_e": {"Pt76": 0.06, "Mo227": 2.59, "Cl230": -0.42}, "work_function_eV": 4.58, "dipole_e_Å": 1.15}], "positions_Å": {"the reaction's top": "Pt76 0.04 6.40 12.98; O124 -0.24 5.14 18.52; Mo227 0.47 6.92 18.29; O228 -0.59 8.01 17.59; O229 2.05 7.25 17.76; Cl230 0.46 5.79 15.40; Cl231 0.42 7.50 20.47"}, "notes_on_the_results": {"doubts": ["Its saddle wasn't followed down to the reactants and the products.", "The search met a form of the layer that lies 0.32 eV below the one that it was given, and its energies count from that."]}}], "not_searched": ["No further reaction was searched, since in the learned potential the precursor reacts freely with the face itself."], "rates": {"celsius": [250, 400, 550], "gas_pressure_Pa": 10, "log10_collisions_with_a_site_per_second": [4.2, 4.2, 4.1], "the_whole_molecule": {"vibrations": "estimated", "entropy_of_adsorption_J_per_mol_K_at_400_C_and_1_bar": -181, "desorption": {"log10_prefactor_per_second_at_400_C": 17.4, "arrhenius_activation_energy_eV_at_400_C": {"r²SCAN+rVV10": 1.72, "rev-vdW-DF2": 1.38, "optB88-vdW": 1.76}, "log10_rate_constant_per_second": {"r²SCAN+rVV10": [0.8, 4.5, 6.9], "rev-vdW-DF2": [4.1, 7.1, 8.9], "optB88-vdW": [0.4, 4.2, 6.6], "spread": [3.7, 2.9, 2.3]}}, "log10_share_of_sites_taken_if_it_did_not_react": {"r²SCAN+rVV10": [0.0, -0.5, -2.7], "rev-vdW-DF2": [-0.3, -2.9, -4.8], "optB88-vdW": [0.0, -0.3, -2.5], "spread": [0.3, 2.6, 2.3]}}, "reactions": [{"equation": "MoO₂Cl₂ → MoO₂Cl* + Cl*", "note": "By r²SCAN+rVV10 at 250 °C its product mostly falls back, so its rate rests on the assumed further step, and would be higher if that is quicker, as when its parts move apart on the metal or one of them desorbs.", "vibrations": "from the clean face and estimated", "over_its_transition_state_from_the_bound_molecule": {"log10_prefactor_per_second_at_400_C": 13.2, "arrhenius_activation_energy_eV_at_400_C": {"r²SCAN+rVV10": 0.79, "rev-vdW-DF2": 0.81, "optB88-vdW": 0.9}, "log10_rate_constant_per_second": {"r²SCAN+rVV10": [5.6, 7.3, 8.4], "rev-vdW-DF2": [5.5, 7.2, 8.3], "optB88-vdW": [4.6, 6.5, 7.7], "spread": [1.0, 0.8, 0.7]}}, "log10_reverse_rate_constant_per_second": {"r²SCAN+rVV10": [7.9, 9.0, 9.7], "rev-vdW-DF2": [9.4, 10.1, 10.6], "optB88-vdW": [10.1, 10.7, 11.1], "spread": [2.2, 1.7, 1.4]}, "log10_rate_of_first_reaching_its_product_per_site_per_second": {"r²SCAN+rVV10": [4.2, 4.2, 4.1], "rev-vdW-DF2": [4.2, 3.9, 3.4], "optB88-vdW": [4.1, 4.2, 4.1], "spread": [0.1, 0.3, 0.7]}, "log10_rate_per_site_per_second": {"r²SCAN+rVV10": [-2.3, -2.2, -4.0], "rev-vdW-DF2": [-4.2, -5.9, -7.2], "optB88-vdW": [-5.5, -4.5, -5.8], "spread": [3.2, 3.7, 3.2]}}]}}, "run_times": ["annealing of the layer with the learned potential PET-MAD and D3(BJ), 2 runs (226 to 244 atoms): 960 to 980 s each on 16 vCPUs (Intel Xeon).", "search for the precursor's poses on the layer with the learned potential PET-MAD and D3(BJ), 2 runs (231 to 249 atoms): 792 to 1,003 s each on 16 vCPUs (AMD EPYC, Intel Xeon).", "search for the precursor's reaction in the layer with the learned potential PET-MAD and D3(BJ), 3 runs (231 to 249 atoms): 3,427 to 4,322 s each on 16 vCPUs (AMD EPYC, Intel Xeon).", "r²SCAN+rVV10 relaxation of a molecule in the DFT code, with the learned potential PET-MAD choosing the steps, 2 runs (2 to 5 atoms): 22 to 24 s each on 8 vCPUs (AMD EPYC).", "r²SCAN+rVV10 single point of a molecule in the DFT code, with a search for lower electronic states, 2 runs (2 to 5 atoms): 28 to 30 s each on 8 vCPUs (AMD EPYC).", "r²SCAN+rVV10 relaxation, with the learned potential PET-MAD choosing the steps, 6 runs (247 to 249 atoms): 262 to 685 s each on 32 vCPUs (AMD EPYC, Intel Xeon).", "anneals by molecular dynamics, and relaxations with a learned potential, and not DFT, 7 runs (231 to 249 atoms): 60 to 247 s each on one shared H100.", "r²SCAN+rVV10 relaxation, with the learned potential PET-MAD choosing the steps, 13 runs (226 to 244 atoms): 150 to 3,653 s each on 16 vCPUs (AMD EPYC, Intel Xeon).", "r²SCAN+rVV10 single point, with a search for lower electronic states, 12 runs (226 to 249 atoms): 1,523 to 5,391 s each on 32 vCPUs (AMD EPYC, Intel Xeon).", "r²SCAN+rVV10 search for a saddle in the DFT code, with the learned potential PET-MAD choosing the steps, 3 runs (249 atoms): 389 to 4,103 s each on 32 vCPUs (AMD EPYC, Intel Xeon).", "r²SCAN+rVV10 held relaxation, with the learned potential PET-MAD choosing the steps (249 atoms): 658 s on 32 vCPUs (Intel Xeon).", "rev-vdW-DF2 single point, with a search for lower electronic states, 11 runs (231 to 249 atoms): 706 to 1,635 s each on 32 vCPUs (AMD EPYC, Intel Xeon).", "optB88-vdW single point, with a search for lower electronic states, 11 runs (231 to 249 atoms): 602 to 1,923 s each on 32 vCPUs (AMD EPYC, Intel Xeon).", "rev-vdW-DF2 single point of a molecule in the DFT code, with a search for lower electronic states, 2 runs (2 to 5 atoms): 21 to 27 s each on 8 vCPUs (AMD EPYC, Intel Xeon).", "optB88-vdW single point of a molecule in the DFT code, with a search for lower electronic states, 2 runs (2 to 5 atoms): 24 to 28 s each on 8 vCPUs (AMD EPYC).", "a run of the DFT code that needed more memory, 10 runs (226 to 231 atoms): 379 to 3,586 s each on 16 vCPUs (AMD EPYC, Intel Xeon).", "r²SCAN+rVV10 search for a saddle in the DFT code, with the learned potential PET-MAD choosing the steps, 2 runs (231 atoms): 667 to 887 s each on 16 vCPUs (AMD EPYC, Intel Xeon).", "rev-vdW-DF2 single point, with a search for lower electronic states (226 atoms): 3,170 s on 16 vCPUs (Intel Xeon).", "optB88-vdW single point, with a search for lower electronic states (226 atoms): 2,077 s on 16 vCPUs (Intel Xeon)."]}